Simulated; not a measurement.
{"formula": "AgNiFeF6", "space_group": "P-31c", "property": "lattice thermal conductivity", "of": {"temperature_K": 300}, "method": {"name": "the phonons' Boltzmann equation with three-phonon, four-phonon and isotope scattering but none by spins, and wave-like tunnelling between branches, on forces from r²SCAN+U", "program": "The DFT code, phono3py 4.13 and FourPhonon 1.3, with our own scripts for the force constants", "known_error": "In our test of r²SCAN near 300 K on 44 crystals that are bonded in three dimensions, it lay typically 13% above single crystals' measured values and 50% above polycrystals', and one in ten was off by a factor of 2. None of those was a metal or a magnet, or held hydrogen."}, "notes": ["The crystal is taken as perfectly ordered, and any mixing of its elements on one kind of site, as in a solid solution, would usually lower the conductivity, and greatly if their masses differ widely.", "The conductivity is a mean over directions, for the perfect lattice as it is at 0 K, whether or not that survives to this temperature.", "The force constants were fitted to the forces in 78 randomly displaced supercells, with Born charges found by perturbation theory with PBEsol+U, on the crystal as relaxed in that, with a U of 3.5 eV on Fe and 6.2 eV on Ni.", "The forces are those of the antiferromagnetic state that was calculated, at 0 K. Heat that the spins carry is left out, and so is their scattering of phonons. That scattering would lower the lattice's part, above all where the spins are disordered. In our test at 300 K, MnF₂, MnO and MnTe, and NiO and Fe₂O₃ with a U, came out at 0.7 to 1.4 times their measured conductivities, but Cr₂O₃ at 3.4 times.", "The strongest bonds set the cubic forces' share, which says little of a loosely held atom.", "The carriers' medians are weighted by the heat that each mode carries, and that of the free path needn't be the product of the other two. These medians follow whichever modes still carry the heat, so more scattering can raise them.", "The carriers' speed along a direction is only its part that way, and the figures that name no direction are of the mean.", "Branches are counted from the lowest at each wavevector.", "The phonons' mesh has 405 wavevectors, and a listed mode's share of the heat is that of all its equivalent wavevectors together. The modes nearest Γ also stand for the longer waves that the mesh misses, so their shares, and those of the lowest frequencies, depend on the mesh. The four-phonon rates are sampled at random, so the lifetime and share of a mode that is scattered mostly that way can be far off.", "Tunnelling between branches is in the conductivity, and is left out of the shares of the heat and of the medians.", "The heat capacity and the diffusivity too are the vibrations' alone.", "Wavevectors q are in the reciprocal axes of the conventional cell.", "The remaining notes are on the crystal's structure and ground state.", "In our tests on five chlorides and bromides, the gap in r²SCAN with a U was up to 1.5 eV too narrow. We have tested no fluoride, whose gap may be several eV too narrow.", "r²SCAN+U can choose the wrong magnetic order, or give one to a crystal that really has none."], "caution": "Some of these results are doubtful; see the notes after them.", "values": {"conductivity_W_per_m_K": 2.0, "conductivity_by_axis_W_per_m_K": {"a": 2.4, "b": 2.4, "c": 1.1}, "isotopically_pure_conductivity_W_per_m_K": 2.0, "conductivity_in_100_nm_grains_W_per_m_K": 1.7, "conductivity_by_axis_within_one_100_nm_grain_W_per_m_K": {"a": 2.1, "b": 2.1, "c": 0.97}, "frequency_below_which_heat_is_carried_in_100_nm_grains_cm-1": {"50%": 54, "90%": 216}, "percent_of_heat_by_the_lowest_three_branches_in_100_nm_grains": 48, "lattice_thermal_diffusivity_mm2_per_s": 0.75, "isochoric_heat_capacity_MJ_per_m3_K": 2.6, "heat_carriers": {"median_free_path_nm": 6.8, "median_speed_km_per_s": 1.8, "median_lifetime_ps": 3.9, "percent_of_heat_capacity_that_carries_half_the_heat": 2.4}, "heat_carriers_along_the_best_direction": {"median_speed_km_per_s": 1.5, "median_lifetime_ps": 3.8, "percent_of_heat_capacity_that_carries_half_the_heat": 1.5}, "heat_carriers_along_the_worst_direction": {"median_speed_km_per_s": 1.2, "median_lifetime_ps": 4.4, "percent_of_heat_capacity_that_carries_half_the_heat": 0.93}, "frequency_below_which_heat_is_carried_cm-1": {"50%": 50, "90%": 212}, "percent_of_heat_by_frequency_cm-1": {"0 to 50": 50, "50 to 100": 25, "100 to 150": 7, "150 to 200": 5, "200 to 250": 6, "250 to 300": 1, "300 to 350": 1, "350 to 400": 1, "over 400": 4}, "percent_of_heat_by_branch": {"1": 14, "2": 21, "3": 19, "4": 9, "5": 6, "6": 4, "7 to 54": 28}, "modes_that_carry_the_most_heat": [{"branch": 3, "at": "q = (1/9, 0, 0)", "equivalent_wavevectors": 6, "frequency_cm-1": 40, "speed_km_per_s": 4.7, "lifetime_ps": 9.8, "percent_of_heat": 6.4}, {"branch": 2, "at": "q = (1/9, 0, 1/5)", "equivalent_wavevectors": 12, "frequency_cm-1": 22, "speed_km_per_s": 2.3, "lifetime_ps": 17, "percent_of_heat": 4.4}, {"branch": 3, "at": "q = (1/9, 0, 1/5)", "equivalent_wavevectors": 12, "frequency_cm-1": 44, "speed_km_per_s": 4.0, "lifetime_ps": 4.4, "percent_of_heat": 3.5}, {"branch": 2, "at": "q = (1/9, 0, 0)", "equivalent_wavevectors": 6, "frequency_cm-1": 20, "speed_km_per_s": 2.4, "lifetime_ps": 18, "percent_of_heat": 3.2}, {"branch": 1, "at": "q = (1/9, 0, 1/5)", "equivalent_wavevectors": 12, "frequency_cm-1": 18, "speed_km_per_s": 1.8, "lifetime_ps": 19, "percent_of_heat": 2.8}, {"branch": 3, "at": "q = (0, 0, 1/5)", "equivalent_wavevectors": 2, "frequency_cm-1": 21, "speed_km_per_s": 3.1, "lifetime_ps": 26, "percent_of_heat": 2.0}, {"branch": 5, "at": "q = (1/9, 0, 2/5)", "equivalent_wavevectors": 12, "frequency_cm-1": 54, "speed_km_per_s": 3.5, "lifetime_ps": 3.8, "percent_of_heat": 1.8}, {"branch": 2, "at": "q = (1/9, 1/9, 0)", "equivalent_wavevectors": 6, "frequency_cm-1": 32, "speed_km_per_s": 2.3, "lifetime_ps": 15, "percent_of_heat": 1.7}], "heat_capacity_weighted_anharmonic_linewidth_percent_of_frequency": 3.5, "cubic_forces_at_classical_thermal_displacements_percent_of_harmonic": 22, "four_phonon_percent_of_heat_carrying_phonons_scattering": 17, "tunnelling_percent_of_conductivity": 18}, "structure": {"cell": {"a": 5.275, "c": 10.195}, "sites": [["Ag", "2b", 0, 0, 0], ["Ni", "2c", "1/3", "2/3", 0.25], ["Fe", "2d", "2/3", "1/3", 0.25], ["F", "12i", 0.0086, 0.3745, 0.6457]], "relaxed_in": "r²SCAN+U (U = 2.4 eV on Ni and 2.5 eV on Fe)", "starting_structure": "a calculated one from the Alexandria database"}, "ground_state": {"method": "r²SCAN+U", "program": "dft", "energy_above_hull_meV_per_atom": 34, "magnetic_order": "antiferromagnetic", "kind_of_order_is_decided_in_this_method": false}, "notes_on_the_results": {"notes": ["The conductivity would be 17% higher without four-phonon scattering, and unchanged in the relaxation-time approximation.", "Our own correction for the longest sound waves, which phono3py's mesh samples poorly, gives 9% of the conductivity.", "The grains' walls are taken to scatter every phonon. The conductivity in grains includes 0.36 W/(m K) of tunnelling, which was calculated again with the walls' scattering added to the modes' widths. The values by axis within one grain include tunnelling.", "Tunnelling isn't calculated again for the mean values without four-phonon scattering and with one isotope of each element, but is held at 0.36 W/(m K).", "By the fitted force constants, the lowest optical mode at Γ is 50 cm⁻¹, moving the atoms mostly perpendicular to c, with 51% of its kinetic energy on F, 26% on Ni and 23% on Fe; and the lowest mode of the waves that double the cell, at A, is 30 cm⁻¹, moving the atoms mostly perpendicular to c, with 36% of its kinetic energy on F, 27% on Ag, 19% on Ni and 17% on Fe. Under 40 cm⁻¹ the fit can be off by tens of cm⁻¹, and can hide a weak instability. A mode can be low because its atoms are heavy, so these shares needn't show which atom is held most loosely.", "A separate calculation of its harmonic spectrum, by frozen waves, found no imaginary mode at its own wavevectors.", "The remaining notes are on the crystal's structure and ground state.", "The magnetic order is undecided, since the lowest states are too close to rank with confidence."]}, "run_times": {"this_property": ["Drawing of randomly displaced supercells: 2 s on 4 vCPUs (Intel Xeon).", "r²SCAN+U single point, 82 runs (spin-polarised): from 22 s (54 atoms, 2×2×2 k-mesh) to 96 s (90 atoms, 12 k-points) on 16 vCPUs (AMD EPYC), summing to 70 min.", "PBEsol+U single point, 2 runs (18 atoms, spin-polarised): 16 s (48 k-points) and 26 s (196 k-points) on 4 vCPUs (AMD EPYC).", "PBEsol+U relaxation (18 atoms, 48 k-points, spin-polarised, 5 steps): 19 s on 4 vCPUs (AMD EPYC).", "PBEsol+U single point with band energies, 3 runs (18 atoms, 196 k-points, spin-polarised): from 18 s (bands at 37 k-points) to 22 s (bands at 42 k-points) on 16 vCPUs (AMD EPYC), summing to 61 s.", "PBEsol+U DFPT permittivity and Born charges with their ground state (18 atoms, 108 k-points, further k-points of its own for the field's response, spin-polarised): 47 s on 16 vCPUs (AMD EPYC).", "phono3py and FourPhonon, phonon Boltzmann transport with three-phonon scattering and randomly sampled four-phonon processes, after a fit of force constants to given forces (18 atoms, 405 three-phonon q-points): 4.1 min on 16 vCPUs (AMD EPYC).", "Together these used 20 vCPU-hours."]}}